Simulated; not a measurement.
{"formula": "GeNb2O6", "space_group": "C2/c", "property": "dielectric response", "method": {"name": "r²SCAN perturbation theory, at 0 K", "program": "dft", "known_error": "In our tests against measurements, in r²SCAN, electronic permittivities over 5, in transition metals' compounds, were typically 16% too high (12 crystals)."}, "notes": ["The indices and the reflectance, at normal incidence, hold well below the gap and above the vibrations, and the polarisability is by Clausius and Mossotti's relation. A single permittivity is a mean over directions, and the single index and the reflectance follow from the mean electronic permittivity. The principal indices are listed lowest first, and the birefringence is their spread.", "Tensors have x along a and y in the plane of a and b, and a Born tensor is that of the atom at its site's listed position, with a row for each direction of the field. An element's sites are numbered in the structure's order.", "The listed frequencies are harmonic, at Γ and transverse, with each degenerate set given once, and a negative one is imaginary. Stability away from Γ wasn't calculated.", "The remaining notes are on the crystal's structure and ground state.", "The gap in r²SCAN is typically 20 to 30% too narrow, by our tests."], "caution": "Some of these results are doubtful; see the notes after them.", "values": {"static_permittivity": null, "electronic_permittivity": 5.99, "ionic_permittivity": null, "refractive_index": 2.45, "principal_refractive_indices": [2.331, 2.404, 2.602], "birefringence": 0.271, "reflectance_below_the_gap": 0.176, "electronic_polarisability_Å3_per_formula_unit": 17.0, "static_permittivity_tensor": null, "electronic_permittivity_tensor": [[6.28, 0, 0.65], [0, 5.78, 0], [0.65, 0, 5.93]], "born_charges_e": [{"site": "Ge", "mean": 3.18, "tensor": [[3.76, 0, 0.15], [0, 2.47, 0], [0.22, 0, 3.29]]}, {"site": "Nb", "mean": 7.39, "tensor": [[6.94, 0.22, 0.95], [-0.19, 7.82, 0.34], [0.93, -0.46, 7.41]]}, {"site": "O1", "mean": -2.94, "tensor": [[-4.31, -1.76, -0.74], [-1.67, -2.18, 0.02], [-0.84, 0.55, -2.32]]}, {"site": "O2", "mean": -2.9, "tensor": [[-1.27, 0.02, -0.02], [0.26, -3.44, -2.3], [0.23, -2.55, -4.0]]}, {"site": "O3", "mean": -3.14, "tensor": [[-3.25, -1.62, -0.27], [-1.18, -3.44, -1.53], [-0.43, -1.4, -2.74]]}], "infrared_active_frequencies_cm-1": [-116, 99, 139, 177, 188, 197, 222, 257, 274, 274, 312, 322, 340, 359, 408, 437, 442, 453, 468, 475, 622, 684, 728, 877], "permittivity_that_each_adds": null, "other_optical_frequencies_cm-1": [-58, 105, 117, 129, 145, 178, 187, 216, 231, 236, 254, 258, 263, 302, 342, 361, 382, 383, 420, 423, 450, 552, 562, 602, 682, 793, 908], "highest_polar_longitudinal_frequency_cm-1": 928}, "structure": {"cell": {"a": 16.8, "b": 4.887, "c": 5.552, "beta": 90.51}, "sites": [["Ge", "4e", 0, 0.1832, 0.25], ["Nb", "8f", 0.1682, 0.2432, 0.6785], ["O", "8f", 0.0685, 0.0801, 0.6006], ["O", "8f", 0.142, 0.4567, 0.9356], ["O", "8f", 0.2183, 0.0633, 0.3496]], "relaxed_in": "r²SCAN", "starting_structure": "a calculated one from the Open Quantum Materials Database"}, "ground_state": {"method": "r²SCAN", "program": "dft", "energy_above_hull_meV_per_atom": 23, "magnetic_order": "none"}, "notes_on_the_results": {"notes": ["The static permittivity is too unsure to count as a result. A vibration at Γ is imaginary, at 116i cm⁻¹, so in r²SCAN the crystal would distort, unless zero-point motion or heat holds it. The ions' response holds only at a minimum. Moving the atoms along the vibration at 116i cm⁻¹ would lower the space group to Cc. From the electrons and the real vibrations alone, the static permittivity would be 41.8 along b, and from 19.3 to 43.6 in the plane of a and c, with a mean of 34.9. That leaves out a polar vibration that came out imaginary or at zero, so a real crystal's value may be far higher for a field along that vibration's dipole.", "The lowest optical vibration's kinetic energy is 58% Ge and 41% O, and the highest one's 97% O.", "By site, the lowest vibration's kinetic energy is 58% Ge and 28% O1.", "The structure's symmetry forbids piezoelectricity.", "The remaining notes are on the crystal's structure and ground state.", "Another structure of this formula, one built by analogy with a form of SnNb₂O₆, in space group Cc, lies 6 meV per atom below the crystal."]}, "run_times": {"this_property": ["r²SCAN DFPT Γ-point phonons, permittivity and Born charges with their ground state (18 atoms, 72 k-points, further k-points of its own for the field's response): 50 s on 16 vCPUs (Intel Xeon)."]}}